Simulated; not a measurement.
{"formula": "Ag2MnSiSe4", "space_group": "I-42m", "property": "refractive index and optical absorption", "method": {"name": "r²SCAN+rVV10 by independent particles, moved to HSE06's gap, without excitons, local fields, phonons or spin–orbit coupling", "program": "dft", "known_error": "We have no test on magnets, and in our tests on 54 other crystals with direct gaps over 1.2 eV, it missed the refractive index measured below the gap by 3% on average."}, "notes": ["In a magnet one shift for all transitions is crude, and those within an ion's own shell, which colour many such crystals, are missing.", "The onsets share the error of HSE06's gap. In our tests on eight chalcogenides of divalent manganese, HSE06 missed the measured gap by 0.3 eV on average, and was about 1 eV too narrow in the one oxide.", "The remaining notes are on the crystal's structure and ground state.", "Without a U, the gap in r²SCAN+rVV10 of a compound with moments on an open d shell can be several times too narrow.", "r²SCAN+rVV10 can choose the wrong magnetic order, or give one to a crystal that really has none."], "caution": "Some of these results are doubtful; see the notes after them.", "values": {"refractive_index_at_long_wavelengths": 2.57, "electronic_permittivity": 6.63, "refractive_index_at_589_nm": 2.87, "refractive_index_at_589_nm_by_polarisation": {"across c": 2.84, "along c": 2.95}, "birefringence_at_long_wavelengths": 0.071, "birefringence_at_589_nm": 0.11, "abbe_number": null, "onset_of_direct_absorption_at_1_per_μm_eV": 1.9, "onset_above_band_gap_eV": 0.05, "onset_of_direct_absorption_at_10_per_μm_eV": 2.89, "direct_absorption_at_589_nm_per_μm": 3.3, "efficiency_of_an_ideal_solar_cell_0.5_μm_thick_by_direct_absorption_percent": 23.6}, "structure": {"cell": {"a": 5.687, "c": 12.095}, "sites": [["Ag", "4d", 0, 0.5, 0.25], ["Mn", "2a", 0, 0, 0], ["Si", "2b", 0, 0, 0.5], ["Se", "8i", 0.2301, 0.2301, 0.3887]], "relaxed_in": "r²SCAN+rVV10", "starting_structure": "a calculated one from the Alexandria database"}, "ground_state": {"method": "r²SCAN+rVV10", "program": "dft", "energy_above_hull_meV_per_atom": 43, "magnetic_order": "antiferromagnetic"}, "notes_on_the_results": {"notes": ["Every transition is moved up by 0.63 eV, which makes the least direct gap 1.86 eV, as in HSE06. That is also its band gap, to within 0.02 eV.", "The transition across r²SCAN+rVV10's least direct gap is allowed: its Kane energy 2|p|²/m is 2.86 eV, as a mean over polarisations (4.3 across c and 0.03 along c). That is summed over the 2 transitions within about 0.03 eV of the lowest.", "Some polarisation reaches 1 per μm at 1.88 eV, and at 2.04 eV all of them do, a spread of 0.16 eV. By axis, it is first reached at 1.88 eV across c and 2.04 eV along c.", "Up to 9 eV, the mean ε₂, smoothed by 0.1 eV, has peaks of 8.1 at 4.9 eV and 7.6 at 7.8 eV.", "Light of 589 nm lies above the direct gap, so the index there is the real part of a complex one, which we haven't tested and which can change fast with the wavelength. The mean index rises by 0.0122 from 656 to 486 nm, for an Abbe number of 153.6, which doesn't count, since the crystal absorbs at or near those wavelengths.", "Sunlight (AM1.5G) offers 18.4 mA/cm² above the band gap of 1.84 eV, of which a film 500 nm thick on a mirror, with no reflection at its front, absorbs 16.6. With only the radiative loss of a perfect absorber with that gap, a film's efficiency would be 23.6%.", "The order of its spins splits polarisations that the given structure makes alike, so the spread of the onsets is unsure, and the birefringence may owe something to that order.", "The remaining notes are on the crystal's structure and ground state.", "Another structure of this formula, one from the Materials Project in space group Pmn2_1, lies 17 meV per atom below the crystal."]}, "run_times": {"this_property": ["HSE06 single point with band energies (16 atoms, 25 k-points, bands at 6 k-points, spin-polarised): 76 s on 16 vCPUs (AMD EPYC).", "r²SCAN+rVV10 single point with independent-particle optics (16 atoms, 128 k-points, 64-point k-mesh for the optics, 203 bands, k·p interpolation between the k-points, spin-polarised): 1.8 min on 16 vCPUs (AMD EPYC).", "r²SCAN+rVV10 single point with independent-particle optics (16 atoms, 128 k-points, 1 k-point for the optics, 34 empty bands, spin-polarised): 91 s on 16 vCPUs (AMD EPYC).", "Together these used 74 vCPU-minutes."]}}